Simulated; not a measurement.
{"formula": "Zr8Fe2Pd", "space_group": "C2/m", "property": "magnetic ground state among collinear orders", "method": {"name": "r²SCAN", "program": "dft", "known_error": "On metals of V to Ni other than oxides and halides in our tests, it told rightly whether a magnet has a net moment or is an antiferromagnet in 82 of 96, made strong magnets' net moments 14% too large on average, and gave moments to 13 of 22 that have no magnetic order. Its competing phases and elements may have used any of our builds. Put on one zero, their energies agreed within 0.13 meV per atom in nine of ten, but about one magnetic run in fifty ended in another state."}, "notes": ["The moments are spins alone, and a site's is that within a sphere whose radius is about 0.4 of its atom's shortest bond.", "A label such as Zr1 counts that element's sites, in the structure's order.", "r²SCAN puts the magnetic metals Cr, Fe and Co too low in energy beside many of their compounds, so one that has been made can seem unstable, most of all where that element is among its competing phases.", "Plain r²SCAN's moments in the antiferromagnetic metals that we tested were about right where the measured ones are large, but 1 to 2 μB too high where those are about 2 μB or less. Plain r²SCAN also gives moments, small or large, to many metals that have no magnetic order."], "caution": "Some of these results are doubtful; see the notes after them.", "structure": {"cell": {"a": 16.74, "b": 4.655, "c": 6.065, "beta": 110.62}, "sites": [["Zr", "4i", 0.0953, 0, 0.4862], ["Zr", "4i", 0.1798, 0, 0.0167], ["Zr", "4i", 0.2995, 0, 0.6539], ["Zr", "4i", 0.4691, 0, 0.2286], ["Fe", "4i", 0.3348, 0, 0.2607], ["Pd", "2a", 0, 0, 0]], "relaxed_in": "r²SCAN", "starting_structure": "a calculated one from the Alexandria database"}, "values": {"magnetic_order": "antiferromagnetic", "kind_of_order_is_decided_in_this_method": true, "net_moment_μB_per_formula_unit": 0.0, "site_moments_μB": {"Zr1": [0.09, -0.09], "Zr2": [0.04, -0.04], "Zr3": [0.07, -0.07], "Zr4": [0.05, -0.05], "Fe": [0.99, -0.99], "Pd": [0.06, -0.06]}, "list_of_orders": [{"order": "the ground state's order (spins opposed in all of the Fe–Fe pairs at 4.14 Å and 2/3 at 5.26 Å)", "energy_meV_per_magnetic_atom": -5.7}, {"order": "parallel spins", "energy_meV_per_magnetic_atom": 0}, {"order": "spins opposed in all of the Fe–Fe pairs at 4.14 Å and 1/3 at 5.26 Å", "energy_meV_per_magnetic_atom": 0.2}, {"order": "spins opposed in none of the Fe–Fe pairs at 4.14 Å and all at 5.26 Å", "energy_meV_per_magnetic_atom": 3.5}]}, "ground_state": {"method": "r²SCAN", "program": "dft", "energy_above_hull_meV_per_atom": 124}, "notes_on_the_results": {"notes": ["By their coarse meshes of k-points, the list's energies can be several meV off.", "Spins are opposed in all of the Fe–Fe pairs at 4.14 Å and in none at 4.66 Å. The spins form (100) layers 2.7 to 5.2 Å apart, two up and two down.", "This is the lowest state found from 19 collinear starts. The list's distances and energies, per Fe, are from rougher runs with fewer k-points, on the structure relaxed from parallel spins. With the full k-points, and relaxed only where that promised a gain, this state lies 5.2 meV per Fe below parallel spins. Relaxing this order promised next to no gain, so its structure is the one to which the parallel start relaxed. The list leaves out further states, from +7.2 up."]}}